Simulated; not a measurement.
{"material": "TiZn₃ on 6H-SiC(0001)", "family": "contacts to silicon carbide", "design": {"semiconductor": "6H-SiC", "face": "(0001)", "contact": "TiZn3"}, "name": "TiZn₃ on 6H-SiC(0001)", "semiconductor": "6H-SiC", "semiconductor_face": "(0001)", "contact": "TiZn3", "contact_structure": "relaxed from COD 1527931", "contact_space_group": "Pm-3m", "spin": "none, so any magnetic order is left out", "terminating_element": null, "segregated_element": null, "method": "Periodic cells of alternating semiconductor and contact, each with two interfaces and its own orientation of the contact, which takes the strain. The learned potential PET-MAD chose each cell's endings and arrangement. Our DFT code then relaxed all but the semiconductor's middle in r²SCAN (PAW, 480 eV). A barrier joins r²SCAN's Fermi level to the bulk's HSE06 band edges through the electrostatic potential in that middle, with spin–orbit coupling in the valence edge. It is the named face's, and the interface energy is the mean of that face's and the opposite one's. The interface energy is against the bulk semiconductor and the strained contact, whose strain energy is the learned potential's, at the chemical potentials given, which are in the middle of any range that is left free, and against the pure element for any added atoms. That with no reservoir has each cell at the potentials that favour it least, of those that the two crystals allow. A relaxation has settled once its forces are under 0.12 eV/Å and the next step promises under 0.03 eV, or once they are under 0.35 eV/Å and two steps have gained under 0.03 eV.", "check_against_measurements": {"summary": "This method failed its comparison with measurements on such contacts. Against 8 published barriers of cleanly laid or reacted contacts on bare 6H-SiC, it was 0.39 eV off (root mean square), and 0.18 eV too high on average. Seven more, on oxygen-covered 3C-SiC, were 0.71 eV too low. Over all 15, the difference between two contacts was 0.51 eV off, which is worse than the 0.41 eV of predicting none, and had the right sign in only 12 of 23 pairs that differ by 0.2 eV or more. Most compounds, and interface energies, are unchecked. The calculated gaps are 0.11 to 0.14 eV under the measured ones in Hara's thesis (Kyoto University). So these values are this method's, and aren't known to be a real contact's.", "properties": {}}, "notes": ["on this polar face the barrier is rough, as the potential's slope in the semiconductor's middle is followed in a straight line to the face", "every interface is clean and at 0 K; the search lets the outer 3 to 4 Å of each crystal mix, which for a reactive metal can take up most or all of the contact, as that may be only 11 Å thick", "the search is short and can miss the lowest arrangement, and the barriers have no image lowering or band bending", "the k-mesh is shifted to leave out the zone's centre, so states at a band's very edge aren't sampled; a negative barrier means that the Fermi level lies in the band, and its size is rough", "VASP supplied the band edges' small steps from the k-mesh to the true extrema, and the spin–orbit shift", "the search could add or remove outer atoms, so the element that meets the contact needn't be the one that usually ends this face"], "electron_barrier_eV": 0.79, "hole_barrier_eV": 2.12, "hse06_band_gap_eV": 2.91, "interface_energy_J_per_m2": 1.41, "interface_energy_with_no_reservoir_J_per_m2": 1.64, "values_are": "means over the cells", "cells_without_a_result": 0, "barrier_standard_error_eV": 0.16, "barrier_standard_error_is": "from the 0.27 eV by which such a contact's cells usually scatter", "chemical_potentials_against_the_elements_eV": {"Si": -0.36, "C": -0.36, "Ti": -0.45, "Zn": -0.15}, "cells": [{"contact_face": "(111)", "contact_strains_percent": [-2.8, -2.8], "area_angstrom2": 24.6, "formula": "C27Si29Ti6Zn16", "electron_barrier_eV": 0.64, "hole_barrier_eV": 2.27, "interface_energy_J_per_m2": 1.24, "rough_electron_barrier_at_the_opposite_face_eV": 1.1, "k_mesh": [6, 6, 1], "largest_force_eV_per_angstrom": 0.081, "relaxation_settled": true, "thickest_mixed_layer_angstrom": 0.3, "contact_atoms": 22, "contact_atoms_over_3.6_angstrom_from_the_semiconductors": 10, "structure_from_the_learned_potential": {"lattice_angstrom": [[0.0, 5.329, 0.0], [-4.615, -2.664, 0.0], [-1.617, -2.429, 36.195]], "species": ["Zn", "Zn", "Zn", "Ti", "Zn", "Zn", "Si", "Ti", "C", "C", "C", "Si", "Si", "Si", "C", "C", "C", "Si", "Si", "Si", "C", "C", "C", "Si", "Si", "Si", "C", "C", "C", "Si", "Si", "Si", "C", "C", "C", "Si", "Si", "Si", "C", "C", "C", "Si", "Si", "Si", "C", "C", "C", "Si", "Si", "Si", "C", "C", "C", "Si", "Si", "Si", "C", "C", "C", "Si", "Si", "Si", "Ti", "Zn", "Zn", "Si", "Ti", "Zn", "Zn", "Zn", "Zn", "Zn", "Ti", "Zn", "Zn", "Zn", "Ti", "Zn"], "cartesian_positions_angstrom": [[-0.92, 3.786, -14.588], [-3.255, 2.42, -14.548], [-0.951, 1.093, -14.54], [-3.248, -0.258, -14.46], [-0.216, 2.63, -12.367], [-2.4, 1.13, -12.362], [-2.562, 3.756, -12.308], [-0.194, 5.167, -12.134], [-3.108, -1.787, -10.403], [-1.52, 0.862, -10.392], [-0.008, 3.577, -10.382], [-0.016, 1.799, -9.766], [-3.064, 1.75, -9.765], [-1.559, 4.427, -9.744], [-4.616, -0.886, -7.876], [-3.072, 1.775, -7.876], [-1.546, -0.892, -7.861], [-4.615, -2.665, -7.242], [-3.08, 0.0, -7.233], [-1.539, 2.662, -7.232], [-3.079, 0.0, -5.344], [-0.001, -0.0, -5.348], [-1.54, 2.663, -5.344], [-0.001, 1.776, -4.717], [-1.539, 4.44, -4.719], [-3.078, 1.776, -4.717], [0.0, 1.776, -2.831], [-1.538, 4.441, -2.831], [-3.077, 1.776, -2.831], [-1.538, 0.888, -2.204], [-3.077, -1.776, -2.204], [0.0, 3.553, -2.204], [-1.538, 0.888, -0.317], [-3.077, -1.776, -0.317], [0.0, 3.553, -0.317], [-3.077, 0.0, 0.314], [0.0, 0.0, 0.314], [-1.538, 2.664, 0.314], [-3.077, 0.0, 2.206], [0.0, 0.0, 2.206], [-1.538, 2.664, 2.206], [-1.538, 0.888, 2.831], [-3.077, -1.776, 2.831], [0.0, 3.553, 2.831], [-1.535, 0.89, 4.723], [-3.076, -1.776, 4.723], [-0.002, 3.555, 4.723], [0.005, 1.78, 5.344], [-1.542, 4.445, 5.345], [-3.076, 1.773, 5.343], [-4.608, -0.884, 7.241], [-3.078, 1.767, 7.24], [-1.547, -0.885, 7.242], [-4.615, 2.664, 7.846], [-1.54, 2.663, 7.849], [-3.079, 0.001, 7.89], [-1.532, 2.659, 9.729], [-4.606, 2.662, 9.726], [-3.066, -0.005, 9.855], [-1.492, 4.416, 10.372], [-0.023, 1.75, 10.391], [-3.063, 1.807, 10.394], [-3.27, 0.071, 12.51], [-0.918, 1.42, 12.691], [-3.243, 2.693, 12.702], [-0.972, 4.09, 12.713], [-0.258, -0.02, 14.885], [-2.566, -1.335, 14.891], [-2.548, 1.343, 14.907], [-0.217, 2.646, 14.928], [-4.098, 1.336, 17.159], [-4.105, -1.346, 17.166], [-1.786, 2.67, 17.156], [-1.802, 0.001, 17.147], [-1.021, 1.313, 19.405], [-1.035, 3.997, 19.42], [-3.341, 0.002, 19.411], [-3.339, 2.665, 19.413]]}, "structure_relaxed_in_r2scan": {"lattice_angstrom": [[0.0, 5.329, 0.0], [-4.615, -2.664, 0.0], [-1.6, -2.448, 36.228]], "species": ["Zn", "Zn", "Zn", "Ti", "Zn", "Zn", "Si", "Ti", "C", "C", "C", "Si", "Si", "Si", "C", "C", "C", "Si", "Si", "Si", "C", "C", "C", "Si", "Si", "Si", "C", "C", "C", "Si", "Si", "Si", "C", "C", "C", "Si", "Si", "Si", "C", "C", "C", "Si", "Si", "Si", "C", "C", "C", "Si", "Si", "Si", "C", "C", "C", "Si", "Si", "Si", "C", "C", "C", "Si", "Si", "Si", "Ti", "Zn", "Zn", "Si", "Ti", "Zn", "Zn", "Zn", "Zn", "Zn", "Ti", "Zn", "Zn", "Zn", "Ti", "Zn"], "cartesian_positions_angstrom": [[-0.885, 3.807, -14.588], [-3.24, 2.44, -14.545], [-0.929, 1.1, -14.551], [-3.227, -0.248, -14.492], [-0.176, 2.641, -12.381], [-2.372, 1.151, -12.379], [-2.558, 3.787, -12.332], [-0.169, 5.181, -12.134], [-3.108, -1.79, -10.415], [-1.531, 0.855, -10.386], [-0.016, 3.57, -10.375], [-0.021, 1.796, -9.77], [-3.067, 1.744, -9.771], [-1.562, 4.422, -9.747], [-4.617, -0.888, -7.875], [-3.074, 1.775, -7.875], [-1.549, -0.896, -7.86], [-4.617, -2.667, -7.248], [-3.082, -0.001, -7.237], [-1.541, 2.659, -7.235], [-3.08, -0.001, -5.344], [-0.001, -0.001, -5.35], [-1.54, 2.661, -5.342], [-0.002, 1.774, -4.72], [-1.54, 4.44, -4.722], [-3.079, 1.775, -4.72], [0.0, 1.776, -2.831], [-1.538, 4.441, -2.831], [-3.077, 1.776, -2.831], [-1.538, 0.888, -2.204], [-3.077, -1.776, -2.204], [0.0, 3.553, -2.204], [-1.538, 0.888, -0.317], [-3.077, -1.776, -0.317], [0.0, 3.553, -0.317], [-3.077, 0.0, 0.314], [0.0, 0.0, 0.314], [-1.538, 2.664, 0.314], [-3.077, 0.0, 2.206], [0.0, 0.0, 2.206], [-1.538, 2.664, 2.206], [-1.538, 0.888, 2.831], [-3.077, -1.776, 2.831], [0.0, 3.553, 2.831], [-1.542, 0.891, 4.721], [-3.083, -1.776, 4.721], [-0.008, 3.557, 4.721], [-0.002, 1.782, 5.345], [-1.55, 4.446, 5.344], [-3.083, 1.774, 5.345], [-4.618, -0.88, 7.239], [-3.086, 1.772, 7.238], [-1.555, -0.88, 7.237], [-4.625, 2.668, 7.851], [-1.548, 2.67, 7.854], [-3.087, 0.005, 7.891], [-1.545, 2.669, 9.727], [-4.621, 2.664, 9.724], [-3.081, 0.001, 9.852], [-1.5, 4.42, 10.396], [-0.044, 1.751, 10.4], [-3.076, 1.821, 10.406], [-3.254, 0.05, 12.471], [-0.881, 1.373, 12.724], [-3.216, 2.661, 12.738], [-0.946, 4.068, 12.746], [-0.231, -0.047, 14.908], [-2.538, -1.343, 14.904], [-2.528, 1.314, 14.921], [-0.198, 2.623, 14.926], [-4.053, 1.322, 17.174], [-4.068, -1.351, 17.188], [-1.748, 2.666, 17.148], [-1.763, -0.007, 17.189], [-0.99, 1.325, 19.418], [-0.991, 3.999, 19.429], [-3.304, 0.0, 19.456], [-3.303, 2.666, 19.426]]}}, {"contact_face": "(100)", "contact_strains_percent": [1.0, -2.8], "area_angstrom2": 73.8, "formula": "C81Si81Ti19Zn51", "electron_barrier_eV": 0.87, "hole_barrier_eV": 2.04, "interface_energy_J_per_m2": 1.51, "rough_electron_barrier_at_the_opposite_face_eV": 1.02, "k_mesh": [6, 2, 1], "largest_force_eV_per_angstrom": 0.096, "relaxation_settled": true, "thickest_mixed_layer_angstrom": 0.0, "contact_atoms": 70, "contact_atoms_over_3.6_angstrom_from_the_semiconductors": 50, "structure_from_the_learned_potential": {"lattice_angstrom": [[0.0, 5.329, 0.0], [-13.845, -2.664, 0.0], [-1.838, -0.34, 36.44]], "species": ["Zn", "Zn", "Zn", "Zn", "Zn", "Zn", "Zn", "Zn", "Zn", "Zn", "Zn", "Zn", "Zn", "Zn", "Zn", "Ti", "Ti", "Ti", "Ti", "Ti", "C", "C", "C", "C", "C", "C", "C", "C", "C", "Si", "Si", "Si", "Si", "Si", "Si", "Si", "Si", "Si", "C", "C", "C", "C", "C", "C", "C", "C", "C", "Si", "Si", "Si", "Si", "Si", "Si", "Si", "Si", "Si", "C", "C", "C", "C", "C", "C", "C", "C", "C", "Si", "Si", "Si", "Si", "Si", "Si", "Si", "Si", "Si", "C", "C", "C", "C", "C", "C", "C", "C", "C", "Si", "Si", "Si", "Si", "Si", "Si", "Si", "Si", "Si", "C", "C", "C", "C", "C", "C", "C", "C", "C", "Si", "Si", "Si", "Si", "Si", "Si", "Si", "Si", "Si", "C", "C", "C", "C", "C", "C", "C", "C", "C", "Si", "Si", "Si", "Si", "Si", "Si", "Si", "Si", "Si", "C", "C", "C", "C", "C", "C", "C", "C", "C", "Si", "Si", "Si", "Si", "Si", "Si", "Si", "Si", "Si", "C", "C", "C", "C", "C", "C", "C", "C", "C", "Si", "Si", "Si", "Si", "Si", "Si", "Si", "Si", "Si", "C", "C", "C", "C", "C", "C", "C", "C", "C", "Si", "Si", "Si", "Si", "Si", "Si", "Si", "Si", "Si", "Ti", "Ti", "Ti", "Ti", "Zn", "Zn", "Zn", "Zn", "Zn", "Zn", "Zn", "Zn", "Zn", "Zn", "Zn", "Zn", "Zn", "Zn", "Zn", "Zn", "Ti", "Ti", "Ti", "Ti", "Ti", "Zn", "Zn", "Zn", "Zn", "Zn", "Zn", "Zn", "Zn", "Zn", "Zn", "Zn", "Zn", "Zn", "Zn", "Zn", "Ti", "Ti", "Ti", "Ti", "Ti", "Zn", "Zn", "Zn", "Zn", "Zn"], "cartesian_positions_angstrom": [[-4.111, 1.497, -14.159], [-9.732, -1.149, -14.152], [-9.699, 1.545, -14.143], [-4.146, 4.187, -14.144], [-12.457, 1.657, -14.091], [-1.386, 4.309, -14.091], [-6.949, -1.16, -14.07], [-6.9, 1.504, -14.063], [-12.478, -1.223, -14.072], [-1.355, 1.428, -14.076], [-13.842, 0.246, -12.515], [-11.268, 0.225, -12.425], [-2.572, 2.872, -12.428], [-8.171, 2.829, -12.348], [-5.669, 0.15, -12.352], [-5.152, 2.786, -12.018], [-8.688, 0.137, -12.022], [-10.811, 2.819, -11.978], [-3.03, 0.142, -11.983], [-13.847, -2.523, -11.869], [-9.236, -1.743, -10.44], [-4.612, 0.921, -10.441], [-3.129, 3.605, -10.436], [-10.718, 0.943, -10.435], [-13.844, 0.942, -10.433], [-12.302, -1.805, -10.422], [-1.544, 0.858, -10.422], [-6.15, 3.504, -10.312], [-7.697, 0.842, -10.308], [-13.845, -0.838, -9.81], [-10.781, -0.843, -9.788], [-3.065, 1.819, -9.789], [-12.286, 1.76, -9.749], [-4.651, -0.864, -9.741], [-1.561, 4.422, -9.75], [-9.196, 1.802, -9.739], [-7.669, -0.938, -9.716], [-6.178, 1.725, -9.714], [-13.846, -0.886, -7.907], [-10.772, -0.883, -7.893], [-3.076, 1.781, -7.894], [-12.303, 1.771, -7.87], [-1.544, 4.435, -7.87], [-9.233, 1.785, -7.858], [-4.614, -0.88, -7.859], [-7.699, -0.903, -7.838], [-6.148, 1.762, -7.837], [-13.846, -2.661, -7.253], [-1.537, 2.66, -7.243], [-12.31, -0.004, -7.243], [-4.611, 2.664, -7.233], [-3.076, 0.007, -7.237], [-9.236, -0.001, -7.233], [-10.771, 2.672, -7.236], [-6.157, -0.01, -7.209], [-7.69, 2.655, -7.209], [-12.311, -0.001, -5.353], [-9.236, 0.0, -5.344], [-10.772, 2.668, -5.348], [-6.155, -0.005, -5.33], [-7.692, 2.66, -5.33], [-3.075, 0.004, -5.348], [-4.611, 2.665, -5.345], [-0.001, 0.002, -5.359], [-1.537, 2.663, -5.353], [-0.001, 1.775, -4.719], [-10.773, -0.887, -4.716], [-12.31, 1.777, -4.722], [-7.696, -0.89, -4.712], [-9.235, 1.776, -4.715], [-4.612, 4.44, -4.715], [-6.15, 1.775, -4.712], [-1.537, 4.442, -4.722], [-3.074, 1.777, -4.717], [0.0, 1.776, -2.831], [-10.768, -0.888, -2.831], [-12.307, 1.776, -2.831], [-7.692, -0.888, -2.831], [-9.23, 1.776, -2.831], [-4.615, 4.441, -2.831], [-6.153, 1.776, -2.831], [-1.538, 4.441, -2.831], [-3.077, 1.776, -2.831], [-1.538, 0.888, -2.204], [-12.307, -1.776, -2.204], [0.0, 3.553, -2.204], [-9.23, -1.776, -2.204], [-10.768, 0.888, -2.204], [-6.153, 3.553, -2.204], [-7.692, 0.888, -2.204], [-3.077, 3.553, -2.204], [-4.615, 0.888, -2.204], [-1.538, 0.888, -0.317], [-12.307, -1.776, -0.317], [0.0, 3.553, -0.317], [-9.23, -1.776, -0.317], [-10.768, 0.888, -0.317], [-6.153, 3.553, -0.317], [-7.692, 0.888, -0.317], [-3.077, 3.553, -0.317], [-4.615, 0.888, -0.317], [-12.307, 0.0, 0.314], [-9.23, 0.0, 0.314], [-10.768, 2.664, 0.314], [-6.153, 0.0, 0.314], [-7.692, 2.664, 0.314], [-3.077, 0.0, 0.314], [-4.615, 2.664, 0.314], [0.0, 0.0, 0.314], [-1.538, 2.664, 0.314], [-12.307, 0.0, 2.206], [-9.23, 0.0, 2.206], [-10.768, 2.664, 2.206], [-6.153, 0.0, 2.206], [-7.692, 2.664, 2.206], [-3.077, 0.0, 2.206], [-4.615, 2.664, 2.206], [0.0, 0.0, 2.206], [-1.538, 2.664, 2.206], [-1.538, 0.888, 2.831], [-12.307, -1.776, 2.831], [0.0, 3.553, 2.831], [-9.23, -1.776, 2.831], [-10.768, 0.888, 2.831], [-6.153, 3.553, 2.831], [-7.692, 0.888, 2.831], [-3.077, 3.553, 2.831], [-4.615, 0.888, 2.831], [-1.541, 0.884, 4.725], [-12.309, -1.773, 4.719], [-0.003, 3.549, 4.722], [-9.227, -1.78, 4.722], [-10.766, 0.89, 4.719], [-6.155, 3.556, 4.724], [-7.689, 0.884, 4.725], [-3.075, 3.556, 4.724], [-4.615, 0.896, 4.724], [-0.008, 1.771, 5.348], [-10.764, -0.887, 5.334], [-12.311, 1.778, 5.334], [-7.694, -0.891, 5.357], [-9.223, 1.771, 5.348], [-4.615, 4.448, 5.341], [-6.156, 1.781, 5.348], [-1.536, 4.438, 5.357], [-3.074, 1.781, 5.349], [-12.312, 1.777, 7.216], [-10.763, -0.888, 7.216], [-4.615, -0.876, 7.225], [-6.158, 1.786, 7.245], [-3.072, 1.786, 7.245], [-9.216, 1.768, 7.249], [-0.014, 1.768, 7.249], [-1.532, 4.439, 7.268], [-7.698, -0.89, 7.267], [-10.767, 2.659, 7.818], [-12.308, -0.005, 7.818], [-4.615, 2.68, 7.85], [-6.15, 0.008, 7.863], [-3.08, 0.008, 7.864], [-13.832, 2.66, 7.887], [-9.243, -0.005, 7.886], [-7.688, 2.665, 7.898], [-1.542, 2.665, 7.899], [-10.766, 2.646, 9.676], [-12.313, -0.019, 9.676], [-4.617, 2.701, 9.728], [-6.154, 0.019, 9.749], [-3.08, 0.02, 9.75], [-13.82, 2.656, 9.818], [-9.259, -0.009, 9.819], [-7.696, 2.673, 9.842], [-1.539, 2.674, 9.843], [-10.838, -0.949, 10.356], [-12.241, 1.715, 10.358], [-4.617, -0.856, 10.404], [-6.118, 1.782, 10.402], [-3.116, 1.782, 10.403], [-13.809, -0.874, 10.4], [-9.27, 1.791, 10.4], [-7.69, -0.85, 10.422], [-1.543, 4.48, 10.424], [-9.683, 0.011, 12.376], [-13.392, 2.682, 12.375], [-7.592, 2.599, 12.407], [-1.636, 2.601, 12.408], [-4.622, 2.096, 12.544], [-12.722, 0.052, 12.551], [-10.346, 2.708, 12.553], [-7.113, -0.075, 12.725], [-2.116, -0.076, 12.726], [-4.614, -0.643, 12.816], [-11.571, -1.361, 14.403], [-11.494, 1.305, 14.41], [-0.441, 3.877, 14.5], [-8.778, -1.457, 14.503], [-8.727, 1.225, 14.525], [-0.495, 1.231, 14.526], [-3.236, 1.167, 14.576], [-5.992, 1.159, 14.58], [-6.085, 3.721, 14.572], [-3.143, 3.73, 14.573], [-10.157, -0.099, 16.425], [-7.405, 2.5, 16.503], [-1.822, 2.511, 16.494], [-12.904, 2.575, 16.426], [-4.616, -0.213, 16.487], [-10.159, 2.566, 16.416], [-7.393, -0.161, 16.48], [-1.833, -0.15, 16.474], [-12.903, -0.09, 16.406], [-4.616, 2.468, 16.454], [-11.526, 1.212, 18.4], [-8.784, -1.465, 18.431], [-3.219, 3.833, 18.422], [-0.43, 1.215, 18.416], [-5.995, 1.169, 18.431], [-8.783, 1.186, 18.436], [-6.004, 3.818, 18.439], [-0.426, 3.867, 18.405], [-11.526, -1.443, 18.401], [-3.227, 1.181, 18.421], [-10.156, -0.14, 20.397], [-7.388, 2.5, 20.393], [-1.831, 2.539, 20.368], [-12.914, 2.535, 20.349], [-4.601, -0.164, 20.349], [-10.15, 2.519, 20.395], [-7.388, -0.167, 20.404], [-1.832, -0.13, 20.368], [-12.95, -0.131, 20.446], [-4.568, 2.5, 20.451]]}, "structure_relaxed_in_r2scan": {"lattice_angstrom": [[0.0, 5.329, 0.0], [-13.845, -2.664, 0.0], [-1.842, -0.373, 36.477]], "species": ["Zn", "Zn", "Zn", "Zn", "Zn", "Zn", "Zn", "Zn", "Zn", "Zn", "Zn", "Zn", "Zn", "Zn", "Zn", "Ti", "Ti", "Ti", "Ti", "Ti", "C", "C", "C", "C", "C", "C", "C", "C", "C", "Si", "Si", "Si", "Si", "Si", "Si", "Si", "Si", "Si", "C", "C", "C", "C", "C", "C", "C", "C", "C", "Si", "Si", "Si", "Si", "Si", "Si", "Si", "Si", "Si", "C", "C", "C", "C", "C", "C", "C", "C", "C", "Si", "Si", "Si", "Si", "Si", "Si", "Si", "Si", "Si", "C", "C", "C", "C", "C", "C", "C", "C", "C", "Si", "Si", "Si", "Si", "Si", "Si", "Si", "Si", "Si", "C", "C", "C", "C", "C", "C", "C", "C", "C", "Si", "Si", "Si", "Si", "Si", "Si", "Si", "Si", "Si", "C", "C", "C", "C", "C", "C", "C", "C", "C", "Si", "Si", "Si", "Si", "Si", "Si", "Si", "Si", "Si", "C", "C", "C", "C", "C", "C", "C", "C", "C", "Si", "Si", "Si", "Si", "Si", "Si", "Si", "Si", "Si", "C", "C", "C", "C", "C", "C", "C", "C", "C", "Si", "Si", "Si", "Si", "Si", "Si", "Si", "Si", "Si", "C", "C", "C", "C", "C", "C", "C", "C", "C", "Si", "Si", "Si", "Si", "Si", "Si", "Si", "Si", "Si", "Ti", "Ti", "Ti", "Ti", "Zn", "Zn", "Zn", "Zn", "Zn", "Zn", "Zn", "Zn", "Zn", "Zn", "Zn", "Zn", "Zn", "Zn", "Zn", "Zn", "Ti", "Ti", "Ti", "Ti", "Ti", "Zn", "Zn", "Zn", "Zn", "Zn", "Zn", "Zn", "Zn", "Zn", "Zn", "Zn", "Zn", "Zn", "Zn", "Zn", "Ti", "Ti", "Ti", "Ti", "Ti", "Zn", "Zn", "Zn", "Zn", "Zn"], "cartesian_positions_angstrom": [[-4.119, 1.527, -14.159], [-9.728, -1.122, -14.156], [-9.694, 1.568, -14.151], [-4.154, 4.21, -14.15], [-12.43, 1.653, -14.095], [-1.403, 4.306, -14.091], [-6.937, -1.139, -14.101], [-6.906, 1.532, -14.092], [-12.464, -1.198, -14.065], [-1.373, 1.458, -14.066], [-13.842, 0.249, -12.5], [-11.225, 0.242, -12.416], [-2.615, 2.894, -12.418], [-8.162, 2.864, -12.359], [-5.684, 0.183, -12.364], [-5.219, 2.817, -12.061], [-8.618, 0.168, -12.074], [-10.803, 2.835, -11.985], [-3.044, 0.16, -11.99], [-13.846, -2.534, -11.872], [-9.222, -1.751, -10.418], [-4.624, 0.914, -10.418], [-3.12, 3.593, -10.425], [-10.725, 0.931, -10.423], [-13.845, 0.93, -10.443], [-12.294, -1.799, -10.408], [-1.552, 0.864, -10.409], [-6.164, 3.512, -10.297], [-7.683, 0.848, -10.297], [-13.845, -0.851, -9.821], [-10.767, -0.848, -9.792], [-3.079, 1.814, -9.792], [-12.28, 1.762, -9.759], [-4.656, -0.872, -9.75], [-1.565, 4.425, -9.76], [-9.19, 1.793, -9.749], [-7.674, -0.922, -9.711], [-6.173, 1.741, -9.71], [-13.846, -0.889, -7.912], [-10.769, -0.885, -7.89], [-3.076, 1.779, -7.89], [-12.304, 1.767, -7.875], [-1.542, 4.432, -7.876], [-9.232, 1.782, -7.858], [-4.613, -0.882, -7.859], [-7.698, -0.906, -7.831], [-6.147, 1.759, -7.83], [-13.845, -2.664, -7.261], [-1.536, 2.656, -7.251], [-12.31, -0.008, -7.251], [-4.612, 2.662, -7.236], [-3.077, 0.004, -7.244], [-9.233, -0.002, -7.236], [-10.768, 2.669, -7.244], [-6.155, -0.011, -7.213], [-7.69, 2.654, -7.213], [-12.309, -0.002, -5.354], [-9.235, -0.0, -5.343], [-10.77, 2.666, -5.349], [-6.153, -0.008, -5.329], [-7.692, 2.657, -5.329], [-3.075, 0.002, -5.349], [-4.61, 2.664, -5.343], [-0.0, 0.0, -5.36], [-1.536, 2.662, -5.354], [-0.0, 1.775, -4.723], [-10.77, -0.889, -4.719], [-12.308, 1.776, -4.725], [-7.695, -0.892, -4.714], [-9.233, 1.774, -4.716], [-4.612, 4.439, -4.716], [-6.15, 1.773, -4.714], [-1.537, 4.44, -4.725], [-3.074, 1.776, -4.719], [0.0, 1.776, -2.831], [-10.768, -0.888, -2.831], [-12.307, 1.776, -2.831], [-7.692, -0.888, -2.831], [-9.23, 1.776, -2.831], [-4.615, 4.441, -2.831], [-6.153, 1.776, -2.831], [-1.538, 4.441, -2.831], [-3.077, 1.776, -2.831], [-1.538, 0.888, -2.204], [-12.307, -1.776, -2.204], [0.0, 3.553, -2.204], [-9.23, -1.776, -2.204], [-10.768, 0.888, -2.204], [-6.153, 3.553, -2.204], [-7.692, 0.888, -2.204], [-3.077, 3.553, -2.204], [-4.615, 0.888, -2.204], [-1.538, 0.888, -0.317], [-12.307, -1.776, -0.317], [0.0, 3.553, -0.317], [-9.23, -1.776, -0.317], [-10.768, 0.888, -0.317], [-6.153, 3.553, -0.317], [-7.692, 0.888, -0.317], [-3.077, 3.553, -0.317], [-4.615, 0.888, -0.317], [-12.307, 0.0, 0.314], [-9.23, 0.0, 0.314], [-10.768, 2.664, 0.314], [-6.153, 0.0, 0.314], [-7.692, 2.664, 0.314], [-3.077, 0.0, 0.314], [-4.615, 2.664, 0.314], [0.0, 0.0, 0.314], [-1.538, 2.664, 0.314], [-12.307, 0.0, 2.206], [-9.23, 0.0, 2.206], [-10.768, 2.664, 2.206], [-6.153, 0.0, 2.206], [-7.692, 2.664, 2.206], [-3.077, 0.0, 2.206], [-4.615, 2.664, 2.206], [0.0, 0.0, 2.206], [-1.538, 2.664, 2.206], [-1.538, 0.888, 2.831], [-12.307, -1.776, 2.831], [0.0, 3.553, 2.831], [-9.23, -1.776, 2.831], [-10.768, 0.888, 2.831], [-6.153, 3.553, 2.831], [-7.692, 0.888, 2.831], [-3.077, 3.553, 2.831], [-4.615, 0.888, 2.831], [-1.541, 0.886, 4.721], [-12.31, -1.772, 4.716], [-0.004, 3.551, 4.719], [-9.226, -1.778, 4.719], [-10.765, 0.892, 4.717], [-6.155, 3.558, 4.723], [-7.689, 0.886, 4.721], [-3.075, 3.558, 4.722], [-4.615, 0.898, 4.721], [-0.009, 1.774, 5.345], [-10.764, -0.886, 5.33], [-12.311, 1.779, 5.33], [-7.694, -0.889, 5.356], [-9.221, 1.774, 5.345], [-4.615, 4.451, 5.341], [-6.157, 1.783, 5.348], [-1.536, 4.44, 5.356], [-3.073, 1.783, 5.348], [-12.312, 1.779, 7.208], [-10.762, -0.886, 7.208], [-4.615, -0.868, 7.222], [-6.159, 1.791, 7.241], [-3.071, 1.791, 7.24], [-9.215, 1.771, 7.242], [-0.015, 1.771, 7.241], [-1.532, 4.443, 7.264], [-7.698, -0.886, 7.264], [-10.766, 2.659, 7.812], [-12.309, -0.005, 7.811], [-4.615, 2.688, 7.846], [-6.152, 0.014, 7.867], [-3.078, 0.015, 7.868], [-13.832, 2.664, 7.884], [-9.244, -0.001, 7.885], [-7.688, 2.67, 7.901], [-1.541, 2.67, 7.9], [-10.765, 2.638, 9.668], [-12.309, -0.027, 9.666], [-4.614, 2.714, 9.72], [-6.154, 0.028, 9.752], [-3.076, 0.029, 9.752], [-13.812, 2.664, 9.809], [-9.263, -0.001, 9.811], [-7.689, 2.684, 9.844], [-1.541, 2.685, 9.843], [-10.84, -0.962, 10.361], [-12.235, 1.702, 10.359], [-4.615, -0.847, 10.418], [-6.105, 1.79, 10.41], [-3.124, 1.792, 10.412], [-13.814, -0.861, 10.405], [-9.261, 1.802, 10.408], [-7.697, -0.832, 10.436], [-1.532, 4.498, 10.435], [-9.677, -0.031, 12.367], [-13.395, 2.637, 12.358], [-7.59, 2.582, 12.395], [-1.634, 2.585, 12.396], [-4.614, 2.122, 12.592], [-12.781, 0.008, 12.618], [-10.29, 2.669, 12.622], [-7.136, -0.104, 12.769], [-2.091, -0.101, 12.768], [-4.614, -0.598, 12.83], [-11.566, -1.407, 14.428], [-11.514, 1.263, 14.429], [-0.46, 3.871, 14.536], [-8.763, -1.467, 14.537], [-8.734, 1.209, 14.546], [-0.487, 1.214, 14.544], [-3.227, 1.16, 14.592], [-6.0, 1.154, 14.594], [-6.07, 3.713, 14.592], [-3.157, 3.717, 14.588], [-10.183, -0.116, 16.45], [-7.384, 2.471, 16.537], [-1.838, 2.483, 16.523], [-12.892, 2.555, 16.468], [-4.607, -0.203, 16.506], [-10.154, 2.546, 16.427], [-7.399, -0.186, 16.488], [-1.827, -0.176, 16.485], [-12.914, -0.113, 16.428], [-4.61, 2.465, 16.468], [-11.544, 1.181, 18.43], [-8.782, -1.476, 18.438], [-3.216, 3.827, 18.455], [-0.437, 1.209, 18.45], [-5.996, 1.145, 18.457], [-8.794, 1.178, 18.444], [-5.995, 3.812, 18.46], [-0.447, 3.859, 18.436], [-11.515, -1.473, 18.426], [-3.228, 1.171, 18.458], [-10.138, -0.154, 20.408], [-7.404, 2.495, 20.388], [-1.833, 2.528, 20.406], [-12.925, 2.532, 20.369], [-4.596, -0.172, 20.384], [-10.154, 2.506, 20.414], [-7.386, -0.174, 20.422], [-1.835, -0.139, 20.454], [-12.938, -0.137, 20.464], [-4.582, 2.494, 20.476]]}}, {"contact_face": "(100)", "contact_strains_percent": [-2.8, -6.5], "area_angstrom2": 41.0, "formula": "C45Si46Ti12Zn29", "electron_barrier_eV": 0.85, "hole_barrier_eV": 2.06, "interface_energy_J_per_m2": 1.49, "rough_electron_barrier_at_the_opposite_face_eV": 0.89, "k_mesh": [6, 4, 1], "largest_force_eV_per_angstrom": 0.063, "relaxation_settled": true, "thickest_mixed_layer_angstrom": 0.4, "contact_atoms": 41, "contact_atoms_over_3.6_angstrom_from_the_semiconductors": 27, "structure_from_the_learned_potential": {"lattice_angstrom": [[0.0, 5.329, 0.0], [-7.692, -2.664, 0.0], [-3.075, -2.84, 37.048]], "species": ["Zn", "Zn", "Zn", "Zn", "Zn", "Zn", "Zn", "Zn", "Zn", "Ti", "Ti", "Ti", "C", "C", "C", "C", "C", "Si", "Si", "Si", "Si", "Si", "C", "C", "C", "C", "C", "Si", "Si", "Si", "Si", "Si", "C", "C", "C", "C", "C", "Si", "Si", "Si", "Si", "Si", "C", "C", "C", "C", "C", "Si", "Si", "Si", "Si", "Si", "C", "C", "C", "C", "C", "Si", "Si", "Si", "Si", "Si", "C", "C", "C", "C", "C", "Si", "Si", "Si", "Si", "Si", "C", "C", "C", "C", "C", "Si", "Si", "Si", "Si", "Si", "C", "C", "C", "C", "C", "Si", "Si", "Si", "Si", "Si", "C", "C", "C", "C", "C", "Si", "Si", "Si", "Si", "Si", "Ti", "Ti", "Ti", "Si", "Zn", "Zn", "Zn", "Zn", "Zn", "Zn", "Zn", "Zn", "Ti", "Ti", "Ti", "Zn", "Zn", "Zn", "Zn", "Zn", "Zn", "Zn", "Zn", "Zn", "Ti", "Ti", "Ti", "Zn", "Zn", "Zn"], "cartesian_positions_angstrom": [[-5.372, -1.136, -14.212], [-5.395, 1.525, -14.211], [-2.813, 1.607, -14.18], [-0.262, 1.61, -14.184], [-0.27, 4.063, -14.138], [-2.799, 4.06, -14.137], [-1.535, 0.189, -12.493], [-6.816, 2.891, -12.41], [-3.948, 0.223, -12.41], [-4.333, 2.817, -12.016], [-6.432, 0.152, -12.009], [-1.539, 2.739, -11.891], [-4.652, 0.938, -10.436], [-6.118, -1.726, -10.437], [-1.538, 0.925, -10.397], [-0.017, 3.525, -10.369], [-3.06, 3.525, -10.369], [-6.19, 1.817, -9.774], [-4.579, -0.849, -9.775], [-1.539, 4.477, -9.772], [-3.091, 1.754, -9.724], [-7.68, -0.91, -9.724], [-4.613, -0.883, -7.884], [-6.157, 1.782, -7.883], [-1.539, 4.441, -7.876], [-3.084, 1.766, -7.852], [-7.686, -0.898, -7.852], [-4.62, 2.668, -7.238], [-6.15, 0.004, -7.238], [-1.54, 2.665, -7.236], [-0.004, 5.321, -7.225], [-3.075, -0.008, -7.226], [-6.152, 0.002, -5.348], [-3.078, -0.003, -5.341], [-4.619, 2.667, -5.348], [-0.002, -0.003, -5.341], [-1.539, 2.664, -5.347], [0.0, 1.776, -4.718], [-4.616, -0.888, -4.716], [-6.154, 1.777, -4.716], [-1.539, 4.439, -4.714], [-3.078, 1.777, -4.718], [0.0, 1.776, -2.831], [-4.615, -0.888, -2.831], [-6.153, 1.776, -2.831], [-1.538, 4.441, -2.831], [-3.077, 1.776, -2.831], [-1.538, 0.888, -2.204], [-6.153, -1.776, -2.204], [0.0, 3.553, -2.204], [-3.077, 3.553, -2.204], [-4.615, 0.888, -2.204], [-1.538, 0.888, -0.317], [-6.153, -1.776, -0.317], [0.0, 3.553, -0.317], [-3.077, 3.553, -0.317], [-4.615, 0.888, -0.317], [-6.153, 0.0, 0.314], [-3.077, 0.0, 0.314], [-4.615, 2.664, 0.314], [0.0, 0.0, 0.314], [-1.538, 2.664, 0.314], [-6.153, 0.0, 2.206], [-3.077, 0.0, 2.206], [-4.615, 2.664, 2.206], [0.0, 0.0, 2.206], [-1.538, 2.664, 2.206], [-1.538, 0.888, 2.831], [-6.153, -1.776, 2.831], [0.0, 3.553, 2.831], [-3.077, 3.553, 2.831], [-4.615, 0.888, 2.831], [-1.539, 0.893, 4.719], [-6.152, -1.779, 4.722], [0.003, 3.554, 4.725], [-3.076, 3.554, 4.722], [-4.618, 0.885, 4.726], [0.004, 1.774, 5.342], [-4.616, -0.894, 5.35], [-6.151, 1.778, 5.355], [-1.535, 4.448, 5.338], [-3.084, 1.778, 5.343], [-1.532, 4.453, 7.226], [-3.09, 1.777, 7.235], [-7.686, -0.888, 7.234], [-4.617, -0.898, 7.251], [-6.15, 1.784, 7.265], [-1.543, 2.671, 7.818], [-3.078, -0.004, 7.854], [-6.15, 0.003, 7.865], [-7.692, 2.67, 7.88], [-4.612, 2.665, 7.904], [-1.547, 2.67, 9.678], [-3.078, -0.021, 9.74], [-6.146, 0.0, 9.757], [-7.69, 2.669, 9.808], [-4.598, 2.655, 9.862], [-0.029, 1.805, 10.327], [-3.022, 1.743, 10.352], [-1.543, 4.41, 10.365], [-6.156, 1.749, 10.439], [-4.619, -0.864, 10.442], [-7.587, -2.528, 12.327], [-4.583, 2.613, 12.484], [-7.112, 0.123, 12.635], [-2.152, 1.509, 12.613], [-2.085, 4.043, 12.718], [-4.386, -0.101, 12.821], [-5.951, -1.394, 14.604], [-5.88, 1.371, 14.653], [-0.752, 1.365, 14.76], [-0.693, 4.096, 14.799], [-3.355, 1.363, 14.805], [-3.392, 3.974, 14.85], [-4.637, 2.661, 16.81], [-2.056, 0.023, 16.823], [-7.158, 0.01, 16.769], [-4.623, 0.004, 16.728], [-2.039, 2.688, 16.716], [-7.183, 2.678, 16.798], [-5.899, -1.323, 18.809], [-3.326, 1.359, 18.812], [-0.767, 3.999, 18.806], [-3.331, 3.996, 18.808], [-0.763, 1.352, 18.804], [-5.902, 1.341, 18.812], [-4.618, 2.671, 20.827], [-2.042, 0.011, 20.803], [-7.185, 0.009, 20.818], [-4.614, 0.01, 20.794], [-2.074, 2.671, 20.927], [-7.159, 2.67, 20.929]]}, "structure_relaxed_in_r2scan": {"lattice_angstrom": [[0.0, 5.329, 0.0], [-7.692, -2.664, 0.0], [-3.124, -2.868, 37.12]], "species": ["Zn", "Zn", "Zn", "Zn", "Zn", "Zn", "Zn", "Zn", "Zn", "Ti", "Ti", "Ti", "C", "C", "C", "C", "C", "Si", "Si", "Si", "Si", "Si", "C", "C", "C", "C", "C", "Si", "Si", "Si", "Si", "Si", "C", "C", "C", "C", "C", "Si", "Si", "Si", "Si", "Si", "C", "C", "C", "C", "C", "Si", "Si", "Si", "Si", "Si", "C", "C", "C", "C", "C", "Si", "Si", "Si", "Si", "Si", "C", "C", "C", "C", "C", "Si", "Si", "Si", "Si", "Si", "C", "C", "C", "C", "C", "Si", "Si", "Si", "Si", "Si", "C", "C", "C", "C", "C", "Si", "Si", "Si", "Si", "Si", "C", "C", "C", "C", "C", "Si", "Si", "Si", "Si", "Si", "Ti", "Ti", "Ti", "Si", "Zn", "Zn", "Zn", "Zn", "Zn", "Zn", "Zn", "Zn", "Ti", "Ti", "Ti", "Zn", "Zn", "Zn", "Zn", "Zn", "Zn", "Zn", "Zn", "Zn", "Ti", "Ti", "Ti", "Zn", "Zn", "Zn"], "cartesian_positions_angstrom": [[-5.381, -1.101, -14.214], [-5.399, 1.566, -14.207], [-2.829, 1.612, -14.182], [-0.259, 1.626, -14.183], [-0.257, 4.101, -14.143], [-2.824, 4.086, -14.133], [-1.541, 0.147, -12.481], [-6.816, 2.943, -12.418], [-3.959, 0.258, -12.414], [-4.336, 2.846, -12.025], [-6.439, 0.192, -12.028], [-1.539, 2.681, -11.855], [-4.646, 0.928, -10.424], [-6.124, -1.737, -10.423], [-1.539, 0.909, -10.4], [-0.015, 3.53, -10.353], [-3.062, 3.53, -10.352], [-6.185, 1.812, -9.777], [-4.585, -0.853, -9.779], [-1.539, 4.46, -9.768], [-3.102, 1.754, -9.734], [-7.666, -0.911, -9.733], [-4.613, -0.884, -7.88], [-6.156, 1.78, -7.879], [-1.539, 4.441, -7.872], [-3.081, 1.764, -7.854], [-7.688, -0.901, -7.854], [-4.62, 2.667, -7.243], [-6.149, 0.002, -7.242], [-1.539, 2.663, -7.241], [-0.002, 5.32, -7.228], [-3.076, -0.009, -7.229], [-6.152, 0.001, -5.348], [-3.076, -0.004, -5.339], [-4.617, 2.666, -5.348], [-0.0, -0.004, -5.339], [-1.538, 2.662, -5.347], [0.001, 1.775, -4.719], [-4.616, -0.889, -4.717], [-6.153, 1.775, -4.717], [-1.538, 4.438, -4.715], [-3.078, 1.775, -4.719], [0.0, 1.776, -2.831], [-4.615, -0.888, -2.831], [-6.153, 1.776, -2.831], [-1.538, 4.441, -2.831], [-3.077, 1.776, -2.831], [-1.538, 0.888, -2.204], [-6.153, -1.776, -2.204], [0.0, 3.553, -2.204], [-3.077, 3.553, -2.204], [-4.615, 0.888, -2.204], [-1.538, 0.888, -0.317], [-6.153, -1.776, -0.317], [0.0, 3.553, -0.317], [-3.077, 3.553, -0.317], [-4.615, 0.888, -0.317], [-6.153, 0.0, 0.314], [-3.077, 0.0, 0.314], [-4.615, 2.664, 0.314], [0.0, 0.0, 0.314], [-1.538, 2.664, 0.314], [-6.153, 0.0, 2.206], [-3.077, 0.0, 2.206], [-4.615, 2.664, 2.206], [0.0, 0.0, 2.206], [-1.538, 2.664, 2.206], [-1.538, 0.888, 2.831], [-6.153, -1.776, 2.831], [0.0, 3.553, 2.831], [-3.077, 3.553, 2.831], [-4.615, 0.888, 2.831], [-1.53, 0.892, 4.717], [-6.141, -1.777, 4.714], [0.014, 3.554, 4.722], [-3.063, 3.553, 4.718], [-4.608, 0.885, 4.724], [0.014, 1.773, 5.338], [-4.6, -0.897, 5.343], [-6.14, 1.784, 5.35], [-1.521, 4.447, 5.338], [-3.072, 1.777, 5.343], [-1.509, 4.45, 7.223], [-3.066, 1.776, 7.233], [-7.665, -0.891, 7.222], [-4.588, -0.901, 7.234], [-6.13, 1.79, 7.251], [-1.514, 2.668, 7.823], [-3.052, -0.006, 7.853], [-6.12, 0.005, 7.838], [-7.669, 2.673, 7.885], [-4.59, 2.663, 7.903], [-1.498, 2.664, 9.681], [-3.039, -0.022, 9.733], [-6.093, 0.003, 9.695], [-7.66, 2.682, 9.816], [-4.564, 2.65, 9.869], [0.053, 1.847, 10.356], [-2.976, 1.738, 10.359], [-1.514, 4.402, 10.374], [-6.135, 1.718, 10.461], [-4.588, -0.851, 10.434], [-7.622, -2.549, 12.278], [-4.643, 2.634, 12.48], [-7.281, 0.1, 12.793], [-2.228, 1.502, 12.646], [-2.156, 4.051, 12.726], [-4.498, -0.082, 12.82], [-5.999, -1.399, 14.639], [-5.932, 1.391, 14.695], [-0.85, 1.345, 14.823], [-0.796, 4.105, 14.843], [-3.424, 1.353, 14.843], [-3.457, 3.987, 14.885], [-4.679, 2.653, 16.871], [-2.132, 0.021, 16.889], [-7.213, 0.008, 16.79], [-4.685, -0.007, 16.819], [-2.098, 2.686, 16.791], [-7.24, 2.675, 16.82], [-5.946, -1.322, 18.868], [-3.386, 1.353, 18.884], [-0.814, 3.99, 18.859], [-3.383, 3.989, 18.886], [-0.804, 1.345, 18.859], [-5.958, 1.345, 18.875], [-4.673, 2.668, 20.906], [-2.092, 0.021, 20.871], [-7.228, 0.009, 20.888], [-4.661, 0.007, 20.928], [-2.116, 2.681, 20.97], [-7.218, 2.673, 20.978]]}}], "notes_on_the_results": {"notes": ["the search could add or remove atoms at the chemical potentials given, as if from a reservoir, and the interface energy includes what that gained; had the two crystals been their only source, with pure elements left over, the same cells would give 1.64 J/m², or less if those elements reacted in turn"]}, "run_times": ["structure search with the learned potential PET-MAD, 3 runs (78 to 232 atoms): 431 to 1,652 s each on 16 vCPUs (AMD EPYC).", "r²SCAN relaxation in our DFT code, 3 runs (78 to 232 atoms): 79 to 542 s each on 16 vCPUs (AMD EPYC).", "r²SCAN single point in our DFT code (78 atoms): 235 s on 16 vCPUs (AMD EPYC).", "r²SCAN single point in our DFT code, 2 runs (132 to 232 atoms): 136 to 179 s each on 16 vCPUs (AMD EPYC)."]}